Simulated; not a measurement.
{"formula": "LiB6O9F", "space_group": "Pna2_1", "property": "electric field gradients and quadrupole couplings", "method": {"name": "r²SCAN", "program": "dft", "known_error": "In our tests on 74 crystals, 83 quadrupole couplings of various elements lay typically 10% from the measured ones, and within 25% four times in five, though small ones can be far off."}, "notes": ["The gradients are for atoms at rest. Vzz is the tensor's principal value of largest size. A coupling is the size of eQVzz/h, for the isotope's tabulated quadrupole moment Q (Stone, IAEA, INDC(NDS)-0833, 2021). A site's number counts its element's sites in the structure's order.", "The remaining notes are on the crystal's structure and ground state.", "The gap in r²SCAN is typically 20 to 30% too narrow, by our tests."], "values": {"sites": {"Li": {"Vzz_1e21_V_per_m2": 0.091, "asymmetry": 0.79, "isotope": "7Li", "quadrupole_coupling_size_MHz": 0.088, "highest_NQR_line_MHz": 0.048}, "B1": {"Vzz_1e21_V_per_m2": 2.85, "asymmetry": 0.1, "Vzz_axis": "at 88° to its shortest bond (to O)", "isotope": "11B", "quadrupole_coupling_size_MHz": 2.8, "highest_NQR_line_MHz": 1.4}, "B2": {"Vzz_1e21_V_per_m2": 2.59, "asymmetry": 0.3, "Vzz_axis": "at 89° to its shortest bond (to O)", "isotope": "11B", "quadrupole_coupling_size_MHz": 2.55, "highest_NQR_line_MHz": 1.29}, "B3": {"Vzz_1e21_V_per_m2": 2.49, "asymmetry": 0.27, "Vzz_axis": "at 89° to its shortest bond (to O)", "isotope": "11B", "quadrupole_coupling_size_MHz": 2.44, "highest_NQR_line_MHz": 1.24}, "B4": {"Vzz_1e21_V_per_m2": 0.45, "asymmetry": 0.45, "Vzz_axis": "towards a neighbouring F", "isotope": "11B", "quadrupole_coupling_size_MHz": 0.439, "highest_NQR_line_MHz": 0.226}, "B5": {"Vzz_1e21_V_per_m2": 2.6, "asymmetry": 0.03, "Vzz_axis": "at 89° to its shortest bond (to O)", "isotope": "11B", "quadrupole_coupling_size_MHz": 2.56, "highest_NQR_line_MHz": 1.28}, "B6": {"Vzz_1e21_V_per_m2": 2.65, "asymmetry": 0.27, "Vzz_axis": "at 87° to its shortest bond (to O)", "isotope": "11B", "quadrupole_coupling_size_MHz": 2.6, "highest_NQR_line_MHz": 1.31}, "O1": {"Vzz_1e21_V_per_m2": 7.8, "asymmetry": 0.4, "isotope": "17O", "quadrupole_coupling_size_MHz": 4.83, "highest_NQR_line_MHz": 1.41}, "O2": {"Vzz_1e21_V_per_m2": 8.39, "asymmetry": 0.49, "isotope": "17O", "quadrupole_coupling_size_MHz": 5.2, "highest_NQR_line_MHz": 1.49}, "O3": {"Vzz_1e21_V_per_m2": 8.11, "asymmetry": 0.54, "isotope": "17O", "quadrupole_coupling_size_MHz": 5.02, "highest_NQR_line_MHz": 1.43}, "O4": {"Vzz_1e21_V_per_m2": 7.93, "asymmetry": 0.28, "isotope": "17O", "quadrupole_coupling_size_MHz": 4.91, "highest_NQR_line_MHz": 1.45}, "O5": {"Vzz_1e21_V_per_m2": 9.15, "asymmetry": 0.56, "isotope": "17O", "quadrupole_coupling_size_MHz": 5.67, "highest_NQR_line_MHz": 1.61}, "O6": {"Vzz_1e21_V_per_m2": 9.32, "asymmetry": 0.24, "isotope": "17O", "quadrupole_coupling_size_MHz": 5.77, "highest_NQR_line_MHz": 1.71}, "O7": {"Vzz_1e21_V_per_m2": 7.95, "asymmetry": 0.51, "isotope": "17O", "quadrupole_coupling_size_MHz": 4.92, "highest_NQR_line_MHz": 1.41}, "O8": {"Vzz_1e21_V_per_m2": 8.63, "asymmetry": 0.13, "isotope": "17O", "quadrupole_coupling_size_MHz": 5.34, "highest_NQR_line_MHz": 1.6}, "O9": {"Vzz_1e21_V_per_m2": 9.56, "asymmetry": 0.48, "isotope": "17O", "quadrupole_coupling_size_MHz": 5.92, "highest_NQR_line_MHz": 1.7}, "F": {"Vzz_1e21_V_per_m2": 14.0, "asymmetry": 0.11}}}, "structure": {"cell": {"a": 7.62, "b": 8.536, "c": 10.854}, "sites": [["Li", "4a", 0.2364, 0.1978, 0.0005], ["B", "4a", 0.043, 0.4028, 0.167], ["B", "4a", 0.051, 0.6562, 0.2597], ["B", "4a", 0.0627, 0.1497, 0.2586], ["B", "4a", 0.0992, 0.9123, 0.3783], ["B", "4a", 0.1283, 0.8951, 0.9271], ["B", "4a", 0.1354, 0.3914, 0.5876], ["O", "4a", 0.0625, 0.7954, 0.8393], ["O", "4a", 0.0677, 0.0442, 0.9374], ["O", "4a", 0.0647, 0.2906, 0.672], ["O", "4a", 0.0836, 0.5479, 0.5847], ["O", "4a", 0.101, 0.2495, 0.1613], ["O", "4a", 0.1066, 0.745, 0.3535], ["O", "4a", 0.1105, 0.5027, 0.2524], ["O", "4a", 0.1383, 0.0083, 0.2713], ["O", "4a", 0.2486, 0.3328, 0.5042], ["F", "4a", 0.2359, 0.9302, 0.4694]], "relaxed_in": "r²SCAN", "starting_structure": "a calculated one from the Materials Project"}, "ground_state": {"method": "r²SCAN", "program": "dft", "energy_above_hull_meV_per_atom": 0, "magnetic_order": "none"}, "notes_on_the_results": {"notes": ["By Löwdin's projections, B1's p orbital along the axis of Vzz holds 0.45 electrons, and the two across it 0.61 each on average; B5's p orbital along the axis of Vzz holds 0.49 electrons, and the two across it 0.61 each on average; B6's p orbital along the axis of Vzz holds 0.47 electrons, and the two across it 0.60 each on average. These counts move charge from anions to cations, so they compare only between sites with like neighbours, and to about 0.03 electron. In our tests an imbalance of under 0.2 electron followed the gradient poorly."]}, "run_times": {"this_property": ["r²SCAN single point with electric field gradients (68 atoms, 72 k-points): 40 s on 16 vCPUs (AMD EPYC).", "r²SCAN single point (68 atoms, 72 k-points): 59 s on 16 vCPUs (AMD EPYC).", "Together these used 26 vCPU-minutes."]}}